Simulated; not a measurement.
{"formula": "La4Mn2As5", "space_group": "P-3m1", "property": "electric field gradients and quadrupole couplings", "method": {"name": "r²SCAN+rVV10", "program": "dft", "known_error": "In our tests on 74 crystals, none a known magnet or with a U, 83 quadrupole couplings lay typically 10% from the measured ones, but small ones can be far off, and in four salts with nearly degenerate d orbitals Fe's Mössbauer splittings were mostly 1.6 to 3 times too large."}, "notes": ["The gradients are for atoms at rest. Vzz is the tensor's principal value of largest size. A coupling is the size of eQVzz/h, for the isotope's tabulated quadrupole moment Q (Stone, IAEA, INDC(NDS)-0833, 2021). A site's number counts its element's sites in the structure's order.", "The gradients are those of the magnetic state, whose order, uneven filling of the orbitals or slight distortion can give a site a gradient or an asymmetry that the structure's symmetry forbids. Where it makes a site's atoms differ, the largest is given. An NQR line leaves out the hyperfine field of that order, which would split it.", "The remaining notes are on the crystal's structure and ground state.", "r²SCAN+rVV10 can give a metal moments that are too large, or that the real one lacks, and can choose the wrong order."], "caution": "Some of these results are doubtful; see the notes after them.", "values": {"sites": {"La1": {"Vzz_1e21_V_per_m2": 0.08, "asymmetry": 0.0, "isotope": "139La", "quadrupole_coupling_size_MHz": 0.39, "highest_NQR_line_MHz": 0.084}, "La2": {"Vzz_1e21_V_per_m2": -0.49, "asymmetry": 0.0, "isotope": "139La", "quadrupole_coupling_size_MHz": 2.42, "highest_NQR_line_MHz": 0.519}, "Mn": {"Vzz_1e21_V_per_m2": -1.59, "asymmetry": 0.0, "isotope": "55Mn", "quadrupole_coupling_size_MHz": 12.6, "highest_NQR_line_MHz": 3.79}, "As1": {"Vzz_1e21_V_per_m2": 0.93, "asymmetry": 0.0, "Vzz_axis": "along c", "isotope": "75As", "quadrupole_coupling_size_MHz": 6.98, "highest_NQR_line_MHz": 3.49}, "As2": {"Vzz_1e21_V_per_m2": -2.93, "asymmetry": 0.0, "Vzz_axis": "along c (towards a neighbouring Mn)", "isotope": "75As", "quadrupole_coupling_size_MHz": 22.1, "highest_NQR_line_MHz": 11.0}, "As3": {"Vzz_1e21_V_per_m2": 0.83, "asymmetry": 0.0, "Vzz_axis": "along c", "isotope": "75As", "quadrupole_coupling_size_MHz": 6.23, "highest_NQR_line_MHz": 3.11}}}, "structure": {"cell": {"a": 4.313, "c": 17.774}, "sites": [["La", "2c", 0, 0, 0.2995], ["La", "2d", "1/3", "2/3", 0.1], ["Mn", "2d", "1/3", "2/3", 0.5484], ["As", "1a", 0, 0, 0], ["As", "2d", "1/3", "2/3", 0.4073], ["As", "2d", "1/3", "2/3", 0.7971]], "relaxed_in": "r²SCAN+rVV10", "starting_structure": "a calculated one from the Open Quantum Materials Database"}, "ground_state": {"method": "r²SCAN+rVV10", "program": "dft", "energy_above_hull_meV_per_atom": 0, "magnetic_order": "antiferromagnetic"}, "notes_on_the_results": {"notes": ["By Löwdin's projections, As1's p orbital along the axis of Vzz holds 1.31 electrons, and the two across it 1.32 each on average; As2's p orbital along the axis of Vzz holds 1.43 electrons, and the two across it 1.43 each on average; As3's p orbital along the axis of Vzz holds 1.31 electrons, and the two across it 1.32 each on average. These counts move charge from anions to cations, so they compare only between sites with like neighbours, and to about 0.03 electron. In our tests an imbalance of under 0.2 electron followed the gradient poorly.", "At La1, La2 and Mn, a coarser mesh of k-points may change the gradient by up to a quarter, or by 0.04 × 10²¹ V/m² where it is small."]}, "run_times": {"this_property": ["r²SCAN+rVV10 single point with electric field gradients, 2 runs (11 atoms, spin-polarised): 32 s (441 k-points) and 50 s (900 k-points) on 16 vCPUs (AMD EPYC).", "r²SCAN+rVV10 single point (11 atoms, 450 k-points, spin-polarised): 2.1 min on 16 vCPUs (Intel Xeon).", "Together these used 56 vCPU-minutes."]}}